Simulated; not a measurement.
{"formula": "Ti4AuAlN2", "space_group": "P-6m2", "property": "Bader charges", "method": {"name": "r²SCAN, with Bader's analysis of the density", "program": "our DFT code", "known_error": "In our tests on over 100 crystals, our DFT code's and VASP's mean charges of an element differed by 0.01 e in the median, and by about 0.3 e at most, in perchlorates, where our DFT code's match a calculation with all the electrons."}, "notes": ["Sites are numbered by element in the order of the structure's list, and are given only where an element's atoms differ by 0.05 e or more.", "A Bader charge is not an oxidation state: in a salt it's usually smaller, and in an alloy it also counts how the atoms share the space.", "Our own script averages the atoms' charges, and gives any maximum of the density on a bond between two like atoms of a non-metal or metalloid to those atoms.", "Electrons between the atoms, as in an electride, count as an atom's unless the density has a maximum there.", "The values leave out spin–orbit coupling."], "values": {"mean_charges_e": {"Ti": 1.46, "Au": -1.19, "Al": -0.85, "N": -1.9}, "charges_of_unlike_sites_e": {"Ti1": 1.35, "Ti2": 1.57}, "mean_basin_volumes_Å3": {"Ti": 9.8, "Au": 22.9, "Al": 20.9, "N": 11.3}}, "structure": {"cell": {"a": 2.998, "c": 13.56}, "sites": [["Ti", "2g", 0, 0, 0.3358], ["Ti", "2h", "1/3", "2/3", 0.1665], ["Au", "1a", 0, 0, 0], ["Al", "1d", "1/3", "2/3", 0.5], ["N", "2i", "2/3", "1/3", 0.2498]], "relaxed_in": "r²SCAN", "starting_structure": "a calculated one from the Open Quantum Materials Database"}, "ground_state": {"method": "r²SCAN", "program": "our DFT code", "energy_above_hull_meV_per_atom": 23, "magnetic_order": "none"}, "run_times": {"this_property": ["Our DFT code, r²SCAN single point with Bader charges (8 atoms, 1,156 k-points): 24 s on 4 vCPUs (AMD EPYC)."]}}